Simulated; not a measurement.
{"molecule": "Ru(acac)(CO)", "what": "The cross section and rate for the ionisation of (acetylacetonato)(carbonyl)ruthenium by electrons, with its polarisability, in the gas", "formula": "C6H7O3Ru", "ligands": {"acac": "acetylacetonato", "CO": "carbonyl"}, "about": "Each species is calculated as one molecule in vacuum, in its lowest form found. Molecules are chosen to fill series, and some have never been made.", "series": ["The ions of M(acac)(CO), in the gas", "The ions of Ru(CO)X, in the gas", "The ions of Ru(acac)ₙ(CO), in the gas", "The ions of Ru(acac)(CO)ₙ, in the gas"], "method": {"structure": "The lowest form found of the neutral, a doublet, from starts that the learned potential OrbMol-v2 proposed. It was relaxed in ωB97X-D3(BJ), in PySCF.", "cross_section": "The binary-encounter-Bethe (BEB) model of Kim and Rudd (Phys. Rev. A 50, 3954), a formula with no fitted constant, on the binding and kinetic energies of Hartree–Fock orbitals from PySCF 2.15.1. Those are in def2-TZVP. The level with the largest share (39%) of the orbital that ωB97X-D3(BJ)'s ion lacks is moved to ωB97M-V's vertical ionisation energy, as is any that lies above that, and the others keep Hartree–Fock's energies, which are often too deep. The rates depend strongly on those levels, so they're rougher than the peak. It's the total over all the ions that a collision gives, but leaves out excitation followed by autoionisation. Orbitals of like energies are listed together. Atoms beyond Ne have that basis uncontracted, and SBKJC core potentials, after Huo and Kim (Chem. Phys. Lett. 319, 576). Ionisation from those cores is left out.", "on_G₀W₀'s_levels": "The same sum, on ωB97X-D3(BJ)'s orbitals in that basis, with their binding energies from PySCF's G₀W₀ (density-fitted, by analytic continuation), and with no level moved. Each estimates a band of the photoelectron spectrum, without spin–orbit coupling, though beyond about 20 eV a real band often breaks up into satellites. Levels that DFT puts deeper than 40 eV only keep DFT's energies, and are marked so. A level's make-up is Löwdin's, in the free atoms' orbitals. Each spin has levels of its own, which only roughly stand for the ion's multiplets.", "dipole_and_polarisability": "ωB97M-V without its VV10 term, in PySCF, with all electrons in x2c-TZVPPall and diffuse functions. The polarisability is the electronic part alone, from the dipole in small static fields."}, "checks_against_measurements": ["On 1 measured peak cross section of a transition metal's compound, BEB on Hartree–Fock's levels is off by 0.30 Å² (2.0%), but that is too few to judge. BEB on G₀W₀'s levels is off by 9.7%.", "The rates, and the cross sections away from the peak, aren't checked.", "On 23 measured first photoelectron bands of transition metals' compounds (mostly closed shells), G₀W₀ is off by a mean of 0.25 eV (2.6%) and at most 0.7 eV, which passes the limit of 5% that was set beforehand. Their deeper levels aren't checked.", "On 16 measured polarisabilities (of hydrides, halides, three metallocenes and OsO4), ωB97M-V is off by a mean of 0.31 Å³ (3.6%), which passes the limit of 6% that was set beforehand, as do its trends. It had no case like this one, so this counts as unchecked."], "vertical_ionisation_energy_eV": {"ωB97M-V": 7.53, "PBE0-D3(BJ)": 7.44, "r²SCAN-D4": 7.41, "B2GP-PLYP-D3(BJ)": 7.64}, "Hartree–Fock_orbitals_[binding_eV,kinetic_eV,electrons]": [[8.8, 50.7, 1], [8.9, 45.3, 1], [9.4, 65.1, 2, "moved to the ionisation energy"], [9.9, 52.8, 1], [10.0, 64.7, 2], [10.4, 57.6, 1], [10.6, 69.2, 1], [11.9, 58.1, 2], [13.0, 56.3, 2], [14.0, 46.8, 2], [14.4, 39.2, 2], [14.8, 33.6, 2], [15.2, 44.4, 2], [15.3, 29.6, 2], [16.2, 31.9, 2], [16.4, 48.6, 4], [16.7, 33.0, 1], [16.7, 42.1, 2], [16.8, 51.6, 3], [18.1, 37.4, 2], [18.7, 49.9, 2], [20.0, 55.3, 2], [21.2, 66.1, 2], [21.9, 47.2, 2], [26.0, 37.6, 2], [27.5, 40.1, 2], [28.9, 44.7, 2], [37.4, 70.4, 4], [39.9, 77.0, 2], [57.6, 60.1, 2], [58.6, 59.1, 1], [60.0, 59.6, 3], [85.4, 37.1, 1], [87.2, 37.0, 1], [306.9, 436.0, 12], [559.7, 794.4, 6]], "BEB_cross_section_Å²": {"8 eV": 0.0702, "10 eV": 0.554, "12 eV": 1.52, "15 eV": 3.21, "20 eV": 7.29, "30 eV": 14.0, "50 eV": 20.2, "70 eV": 21.9, "100 eV": 22.0, "200 eV": 18.2, "500 eV": 11.1, "1000 eV": 6.82}, "its_peak": {"eV": 84, "Å²": 22.2}, "BEB_rate_coefficient_for_Maxwellian_electrons_m³_per_s": {"kT = 2 eV": {"value": 8.1e-16, "with_the_methods'_highest_and_lowest_ionisation_energies": [7.8e-16, 8.4e-16]}, "kT = 3 eV": {"value": 5.1e-15, "with_the_methods'_highest_and_lowest_ionisation_energies": [5e-15, 5.2e-15]}, "kT = 5 eV": {"value": 2.9e-14, "with_the_methods'_highest_and_lowest_ionisation_energies": [2.9e-14, 2.9e-14]}, "kT = 10 eV": {"value": 1.5e-13, "with_the_methods'_highest_and_lowest_ionisation_energies": [1.4e-13, 1.5e-13]}}, "on_G₀W₀'s_levels": {"G₀W₀_levels_[binding_eV,kinetic_eV,electrons,make-up]": [[7.6, 63.0, 1, "68% Ru 4d"], [8.0, 61.4, 2, "64% Ru 4d"], [8.1, 67.5, 1, "73% Ru 4d, 20% O 2p"], [8.3, 63.2, 2, "72% Ru 4d"], [8.6, 66.4, 1, "80% Ru 4d"], [9.2, 46.8, 2, "46% C 2p, 36% Ru 4d"], [10.4, 60.8, 2, "56% O 2p, 31% C 2p"], [11.3, 58.5, 2, "59% O 2p"], [12.7, 47.7, 2, "52% O 2p, 28% C 2p"], [13.2, 39.0, 2, "42% C 2p, 32% O 2p"], [13.7, 37.4, 2, "55% C 2p, 28% H 1s"], [13.9, 45.7, 2, "43% C 2p, 25% O 2p"], [14.4, 30.4, 2, "55% C 2p, 35% H 1s"], [14.6, 46.8, 2, "47% C 2p, 36% O 2p"], [14.8, 51.1, 6, "48% O 2p, 33% C 2p"], [15.2, 33.4, 4, "55% C 2p, 24% O 2p"], [16.2, 36.2, 2, "56% C 2p"], [16.7, 51.5, 2, "44% O 2p, 36% C 2p"], [17.6, 62.0, 2, "48% O 2p"], [18.2, 58.9, 2, "40% O 2p"], [19.4, 47.8, 2, "37% C 2p, 27% C 2s"], [22.7, 38.6, 2, "44% C 2s, 30% C 2p"], [24.0, 41.2, 2, "48% C 2s, 22% C 2p"], [24.7, 45.6, 2, "54% C 2s, 22% C 2p"], [31.5, 71.1, 4, "58% O 2s"], [33.5, 78.1, 2, "58% O 2s"], [51.7, 60.4, 2, "100% Ru 4p", "DFT's"], [52.7, 60.0, 4, "98% Ru 4p", "DFT's"], [75.8, 37.4, 2, "97% Ru 4s", "DFT's"], [280.8, 435.4, 12, "99% C 1s", "DFT's"], [523.5, 793.8, 6, "100% O 1s", "DFT's"]], "BEB_cross_section_Å²": {"8 eV": 0.0369, "10 eV": 1.02, "12 eV": 2.38, "15 eV": 4.77, "20 eV": 10.1, "30 eV": 17.8, "50 eV": 24.4, "70 eV": 26.1, "100 eV": 25.8, "200 eV": 21.1, "500 eV": 12.7, "1000 eV": 7.76}, "its_peak": {"eV": 79, "Å²": 26.2}, "BEB_rate_coefficient_for_Maxwellian_electrons_m³_per_s": {"kT = 2 eV": 1.2e-15, "kT = 3 eV": 7.6e-15, "kT = 5 eV": 4e-14, "kT = 10 eV": 1.9e-13}, "agreement": "Its first level, at 7.56 eV, is within 1% of ωB97M-V's vertical ionisation energy without its spin–orbit shift. Its peak is 18% above that on Hartree–Fock's levels, and its rate at kT = 3 eV is 48% above theirs."}, "in_ωB97M-V": {"dipole_moment_D": 3.55, "mean_polarisability_Å³": 18.6}, "atoms_in_ωB97X-D3(BJ)_Å": "Ru 0.000 0.000 0.000; C 3.777 -1.636 -1.329; C 2.293 -1.376 -1.262; O 1.923 -0.560 -0.355; C 1.429 -2.019 -2.165; C 0.029 -1.878 -2.226; C -0.744 -2.648 -3.270; O -0.704 -1.149 -1.480; H 4.044 -2.346 -2.123; H 4.302 -0.683 -1.500; H 4.118 -2.027 -0.358; H 1.885 -2.693 -2.890; H -0.096 -3.281 -3.891; H -1.284 -1.937 -3.914; H -1.498 -3.275 -2.770; C -1.720 0.570 0.403; O -2.796 0.909 0.636", "run_times": ["ωB97X-D3(BJ) relaxations of a neutral species, with its vibrations, and its single points in four functionals and with spin–orbit coupling, and its ions at that structure, its Hartree–Fock orbitals and its dipole in small fields, in PySCF (17 atoms): 3,241 s on 8 vCPUs (AMD EPYC).", "ωB97X-D3(BJ) single points of a neutral and its cation, with the neutral's Hartree–Fock orbitals and G0W0 levels, in PySCF (17 atoms): 599 s on 8 vCPUs (AMD EPYC)."]}